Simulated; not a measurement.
{"formula": "Mg3Cr2Al18", "space_group": "Fd-3m", "property": "surface energy and work function", "of": {"face": "(1 0 0)", "terminations": ["4 Al, with Al at 0.66 Å beneath it as cut", "2 Al, with MgAl4 at 0.70 Å beneath it as cut"]}, "method": {"name": "r²SCAN on a slab", "program": "dft", "known_error": "In our r²SCAN tests on four faces of Fe and Ni, work functions were 0.25 to 1.0 eV too low, and Fe's mean surface energy matched measurement; other magnets' are untested."}, "notes": ["The slab was started in the crystal's magnetic order, and no other was tried at the face.", "The surface stress is rough: in our test on one face of a metal, it went from 0.8 to 1.9 N/m with the mesh and the thickness.", "The moments are sizes, for each element's outermost atoms, however deep those lie. Each is within a sphere whose radius is about 0.4 of its atom's shortest bond, so a change in that bond at the face changes the value by that alone.", "The cut breaks 25.1 Al–Al (2.70 to 2.89 Å), 19.3 Mg–Al (3.09 to 3.21 Å), 5.8 Cr–Al (2.55 to 2.77 Å) and 1.9 Mg–Mg (3.12 Å) bonds per nm², for the two new faces together.", "The slab's two sides differ, so its energy and stress are their means, and any pair of numbers is in the order of the terminations.", "The slab is bare and stoichiometric. A learned potential (PET-OMat) chose its cut and starting positions, from which r²SCAN relaxed it, with its middle held. A reconstruction may have been missed, and no other thickness was tried.", "The remaining notes are on the crystal's structure and ground state.", "r²SCAN can give a metal moments that are too large, or that the real one lacks, and can choose the wrong order."], "structure": {"origin_choice": 2, "cell": {"a": 14.408}, "sites": [["Mg", "8a", 0.125, 0.125, 0.125], ["Mg", "16c", 0, 0, 0], ["Cr", "16d", 0.5, 0.5, 0.5], ["Al", "48f", 0.4879, 0.125, 0.125], ["Al", "96g", 0.058, 0.058, 0.3263]], "relaxed_in": "r²SCAN", "starting_structure": "a calculated one from the Materials Project", "slab": {"atoms": 92, "thickness_A": 14.4, "surface_cell": {"a": 10.19, "b": 10.19, "gamma": 90.0}}}, "values": {"mean_surface_energy_J_per_m2": 1.14, "work_function_eV": [4.27, 4.32], "mean_tensile_surface_stress_averaged_over_directions_N_per_m": 2.1, "outer_atoms_move_out_from_slab_middle_A": [{"Al": -0.03}, {"Al": 0.01}], "moment_within_spheres_of_topmost_atoms_μB": [{"Cr": 2.59}, {"Cr": 1.52}], "their_moment_within_spheres_in_the_crystal_μB": [{"Cr": 1.56}, {"Cr": 1.56}]}, "ground_state": {"method": "r²SCAN", "program": "dft", "energy_above_hull_meV_per_atom": 0, "magnetic_order": "ferromagnetic"}, "notes_on_the_results": {"notes": ["Another cut of this face gives 1.19 J/m², as the mean of its two sides."]}, "run_times": {"this_property": ["The learned potential PET-OMat, first guess at the structure, which DFT may not use (46 atoms): 7 s on 4 vCPUs (Intel Xeon).", "The learned potential PET-OMat, screening and relaxations of candidate slabs, 5 runs: from 8 s (at most 96 atoms) to 3.2 min (at most 200 atoms, 6 faces) on 16 vCPUs (AMD EPYC), summing to 6.9 min.", "r²SCAN relaxation in a fixed cell, 6 runs (spin-polarised, cell with vacuum): from 57 s (92 atoms, 16 k-points, 5 steps) to 7.5 min (138 atoms, 12 k-points, 8 steps) on 16 vCPUs, summing to 23 min.", "r²SCAN single point, 9 runs (spin-polarised): from 66 s (92 atoms, 36 k-points, cell with vacuum) to 4.8 min (46 atoms, 312 k-points) on 16 vCPUs, summing to 27 min.", "Together these used 15 vCPU-hours.", "These runs were for 6 cuts of its faces together."]}}